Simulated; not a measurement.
{"material": "amorphous SiO₂/largely crystalline HfO₂ with an oxide layer of 75% Ge and 25% Ce", "family": "dipole layers between amorphous silica and largely crystalline hafnia", "design": {"dopant": "Ge", "codopant": "Ce", "share": 25}, "added_cations_1e14_per_cm2": {"Ce": 1.81, "Ge": 5.44}, "method": "Learned potentials made this structure. NEP89 quenched the two films, and PET-MAD relaxed them, and then, with every mass set to 25 u, melted the middle of the stack at 5000 K, held it at 3200 K for 4.5 ps, cooled it to 1400 K in 9 ps and then to 100 K, and relaxed it. r²SCAN at 500 eV (PAW, Γ point, dipole correction) then relaxed it for up to 12 steps, towards 0.12 eV/Å. Atoms tagged 0 stayed where the potentials put them, and those tagged 2 moved as one body. The undoped stacks' and crystalline oxides' values were calculated beforehand in the DFT code, with the same PAW files. A threshold shift is the vacuum step of a blank, which is the same stack with a layer of HfO₂, less this stack's.", "check_against_measurements": "This method missed its check: for six elements, differences between mean shifts were 0.32 V off, where 0.25 was allowed and predicting no change gives 0.44. That supports a large change's direction, and not its size. The other quantities are unchecked. No measured shift was compared for Ce. No measured shift was compared for Ge.", "limits": "There is no silicon channel, gate metal or fixed charge, and the layer was put at the interface by hand. The potentials have no explicit long-range electrostatics. PET-MAD's energies favour large dipoles more than r²SCAN's do, so it probably exaggerates differences between layers. The slab's free faces can set its gap. The melt's height is fixed by an assumed volume for each oxide, which the added thickness mostly repeats.", "note": "This is one small glass. Its step scatters from glass to glass by 0.6 to 1.2 V, depending on the layer, so only the mean of many is a prediction. A state's shares are as the DFT code divides it among the atoms, and another division would give other shares.", "zero_of_the_shifts": "The blank only adds HfO₂ to HfO₂, which should shift nothing, yet its vacuum step lies 0.26 ± 0.05 V from that of the stack with no layer, for an unknown cause. So the zero of these shifts is unsure by about that much, and those from the blank were mostly more negative than the measured ones.", "threshold_shift_of_all_cells_V": {"mean": -0.281, "standard_error": 0.07, "cells": 121, "mean_from_the_stack_with_no_layer": -0.006}, "r2SCAN": {"vacuum_step_hafnia_less_silica_eV": -0.888, "slab_gap_eV": 0.728, "highest_filled_state_shares": {"O": 0.96, "Si": 0.0, "Hf": 0.04, "Ge": 0.0, "Ce": 0.0}, "lowest_empty_state_shares": {"O": 0.03, "Si": 0.0, "Hf": 0.0, "Ge": 0.0, "Ce": 0.97}, "threshold_shift_V": -1.498, "largest_force_left_eV_per_angstrom": 0.108, "dopants": {"Ce": {"effective_coordination_number": 4.15, "oxygen_bond_angstrom": 2.178, "share_of_its_oxygens_on_Si": 0.67, "share_of_its_oxygens_on_Hf": 0.22}, "Ge": {"effective_coordination_number": 3.98, "oxygen_bond_angstrom": 1.757, "share_of_its_oxygens_on_Si": 0.27, "share_of_its_oxygens_on_Hf": 0.59}}, "Si_O_Si_bridges": 39, "oxygens_on_one_Si": 18, "O_O_bonds": 0}, "structure_from_the_learned_potentials": {"cell_angstrom": [10.5, 10.5, 29.0], "elements": "O Si Si Si O O O Si O O O Si Si O Si O Si Si Si O Si O O Si O O O Si Si O O O O O Si O O Si O O Si O O O O Si O O Si O O O O Si O Si O O O Si Si O O Si O O O O O O O O Hf O O Hf O O O O Hf O O Hf Hf O Hf O O O Hf O Hf O O O O O Hf O Hf O O O Hf O O Hf O O Hf Hf O O Hf O O O O Hf Hf O O O O Hf O Hf O O Hf O O O Hf O O O Hf O Hf O O Hf O O Ge O Ce O O O Ge Ge Ge Ge O O O O O O O Ce O O O Ge", "tags": "111000111110010001101110010110011100010110000011001010110000011100100001212122111212211222111112212121112212111121222211221111222212112222221121111111111111111111111111", "positions_angstrom": [[0.819, 2.974, 14.169], [3.87, 4.517, 11.205], [6.596, 7.116, 9.043], [1.159, 3.825, 5.84], [6.919, 7.622, 5.856], [6.469, 1.469, 6.077], [10.168, 3.968, 9.676], [9.52, 2.685, 10.48], [2.628, 9.493, 12.513], [7.376, 10.396, 10.822], [4.851, 9.84, 11.069], [8.874, 3.632, 6.165], [10.361, 4.846, 8.341], [2.576, 4.928, 15.082], [3.841, 4.795, 5.644], [1.033, 4.197, 7.427], [7.846, 0.888, 6.754], [7.164, 1.118, 9.762], [4.338, 0.223, 9.78], [4.77, 3.497, 5.245], [6.65, 5.322, 11.413], [10.047, 1.225, 9.924], [6.701, 7.13, 18.187], [8.081, 8.376, 6.739], [1.217, 0.791, 8.076], [4.894, 3.634, 15.127], [1.856, 8.238, 7.257], [8.7, 9.312, 16.694], [0.42, 0.022, 9.254], [8.982, 2.022, 6.459], [10.392, 9.069, 8.709], [5.453, 4.248, 11.426], [6.164, 8.005, 10.304], [6.126, 6.395, 12.523], [2.26, 1.358, 6.974], [3.602, 4.779, 7.243], [3.718, 9.927, 8.467], [0.522, 1.427, 13.551], [2.317, 4.683, 5.051], [7.893, 2.481, 10.259], [3.743, 7.876, 15.798], [7.567, 8.204, 8.299], [1.594, 2.268, 5.825], [10.159, 4.002, 5.214], [4.715, 6.122, 5.322], [6.066, 3.047, 6.128], [3.397, 6.057, 11.456], [5.56, 1.243, 9.475], [0.318, 7.854, 7.733], [0.245, 6.421, 8.506], [1.246, 9.872, 10.478], [8.157, 9.908, 6.198], [3.04, 3.638, 12.331], [4.162, 3.597, 8.185], [9.905, 3.058, 12.002], [6.34, 9.242, 11.322], [7.372, 3.883, 5.604], [3.384, 2.216, 7.786], [7.768, 0.681, 8.34], [3.17, 9.232, 7.091], [5.41, 7.195, 6.332], [3.698, 3.993, 9.678], [7.008, 5.773, 9.869], [2.182, 0.177, 11.505], [5.585, 6.609, 7.847], [2.811, 0.039, 6.197], [3.166, 1.024, 10.532], [9.612, 7.793, 6.612], [8.996, 4.578, 7.488], [4.389, 8.449, 6.4], [5.712, 3.369, 7.7], [6.801, 8.87, 12.849], [4.201, 0.049, 23.52], [9.089, 7.744, 16.949], [5.674, 0.05, 22.135], [5.692, 8.901, 18.342], [2.909, 8.806, 23.892], [8.194, 7.048, 21.941], [6.953, 1.711, 14.233], [9.595, 9.564, 19.797], [1.392, 0.798, 16.542], [8.197, 3.549, 21.942], [1.314, 7.126, 18.264], [4.201, 3.549, 23.523], [6.785, 5.302, 22.427], [1.711, 8.79, 20.29], [9.534, 3.229, 17.164], [5.668, 7.05, 22.133], [0.102, 1.799, 23.943], [0.102, 8.8, 23.945], [7.992, 0.174, 19.701], [8.322, 4.669, 18.05], [8.29, 3.5, 19.826], [6.169, 1.908, 16.877], [3.88, 3.099, 18.19], [2.948, 0.05, 21.934], [5.349, 8.798, 23.948], [1.786, 5.256, 20.316], [9.453, 3.549, 23.523], [4.352, 5.786, 19.378], [1.535, 5.304, 22.421], [1.122, 0.429, 14.659], [8.5, 6.529, 14.182], [4.248, 7.672, 14.257], [1.538, 1.801, 22.42], [0.417, 7.052, 22.13], [10.09, 5.185, 16.125], [6.788, 1.799, 22.428], [7.09, 1.894, 20.367], [2.028, 1.677, 20.143], [0.417, 8.887, 18.614], [7.908, 6.04, 16.46], [5.673, 3.55, 22.136], [6.891, 5.006, 20.214], [1.538, 8.802, 22.418], [0.422, 0.051, 22.129], [0.1, 5.301, 23.946], [5.347, 5.301, 23.949], [0.96, 5.588, 13.149], [1.736, 3.506, 19.25], [9.451, 7.05, 23.523], [8.199, 0.043, 21.942], [10.27, 3.688, 19.383], [0.92, 2.482, 17.44], [1.925, 10.157, 18.166], [3.049, 10.4, 19.86], [2.946, 3.552, 21.939], [9.456, 0.047, 23.522], [8.16, 5.302, 23.896], [8.162, 1.802, 23.898], [1.344, 6.146, 16.448], [2.906, 5.306, 23.892], [8.02, 4.758, 12.003], [4.518, 8.988, 16.658], [6.787, 8.8, 22.426], [2.942, 7.059, 21.937], [0.421, 3.552, 22.13], [2.91, 1.802, 23.891], [4.198, 7.051, 23.521], [5.35, 1.799, 23.949], [2.808, 6.915, 19.814], [7.806, 4.056, 15.484], [8.16, 8.799, 23.899], [3.998, 4.557, 16.684], [10.16, 10.006, 17.038], [5.929, 4.904, 17.281], [4.548, 1.624, 17.483], [2.105, 4.746, 17.629], [2.645, 7.468, 12.91], [8.235, 9.713, 15.193], [1.418, 1.355, 12.249], [9.505, 0.882, 13.255], [6.001, 5.667, 18.881], [6.427, 2.91, 15.424], [6.911, 7.336, 13.771], [1.986, 4.202, 13.584], [8.651, 1.945, 18.476], [3.323, 1.211, 16.329], [3.71, 6.548, 16.755], [7.541, 9.839, 17.736], [4.09, 8.548, 19.514], [9.35, 1.812, 15.763], [2.068, 7.872, 15.482], [9.375, 4.578, 13.503], [6.677, 9.251, 20.133], [4.733, 0.422, 18.756], [6.497, 7.15, 15.465], [8.429, 0.857, 14.609]]}, "structure_after_r2SCAN": {"cell_angstrom": [10.5, 10.5, 29.0], "elements": "O Si Si Si O O O Si O O O Si Si O Si O Si Si Si O Si O O Si O O O Si Si O O O O O Si O O Si O O Si O O O O Si O O Si O O O O Si O Si O O O Si Si O O Si O O O O O O O O Hf O O Hf O O O O Hf O O Hf Hf O Hf O O O Hf O Hf O O O O O Hf O Hf O O O Hf O O Hf O O Hf Hf O O Hf O O O O Hf Hf O O O O Hf O Hf O O Hf O O O Hf O O O Hf O Hf O O Hf O O Ge O Ce O O O Ge Ge Ge Ge O O O O O O O Ce O O O Ge", "tags": "111000111110010001101110010110011100010110000011001010110000011100100001212122111212211222111112212121112212111121222211221111222212112222221121111111111111111111111111", "positions_angstrom": [[0.863, 2.943, 14.149], [3.925, 4.478, 11.206], [6.602, 7.107, 9.032], [1.159, 3.825, 5.84], [6.919, 7.622, 5.856], [6.469, 1.469, 6.077], [10.174, 3.96, 9.671], [9.542, 2.672, 10.474], [2.669, 9.49, 12.509], [7.387, 10.378, 10.802], [4.863, 9.824, 11.042], [8.874, 3.632, 6.165], [10.361, 4.846, 8.341], [2.601, 4.949, 14.998], [3.841, 4.795, 5.644], [1.033, 4.197, 7.427], [7.846, 0.888, 6.754], [7.174, 1.114, 9.762], [4.356, 0.222, 9.765], [4.77, 3.497, 5.245], [6.702, 5.282, 11.368], [10.064, 1.211, 9.928], [6.715, 7.122, 18.121], [8.081, 8.376, 6.739], [1.217, 0.791, 8.076], [4.9, 3.64, 15.022], [1.856, 8.238, 7.257], [8.722, 9.313, 16.616], [0.436, 0.015, 9.255], [8.982, 2.022, 6.459], [10.392, 9.069, 8.709], [5.509, 4.201, 11.399], [6.169, 7.978, 10.301], [6.188, 6.345, 12.483], [2.26, 1.358, 6.974], [3.602, 4.779, 7.243], [3.718, 9.927, 8.467], [0.52, 1.416, 13.493], [2.317, 4.683, 5.051], [7.916, 2.467, 10.267], [3.769, 7.867, 15.712], [7.567, 8.204, 8.299], [1.594, 2.268, 5.825], [10.159, 4.002, 5.214], [4.715, 6.122, 5.322], [6.066, 3.047, 6.128], [3.455, 6.019, 11.47], [5.572, 1.248, 9.474], [0.318, 7.854, 7.733], [0.245, 6.421, 8.506], [1.284, 9.856, 10.465], [8.157, 9.908, 6.198], [3.096, 3.599, 12.322], [4.162, 3.597, 8.185], [9.965, 3.033, 11.993], [6.35, 9.229, 11.298], [7.372, 3.883, 5.604], [3.384, 2.216, 7.786], [7.768, 0.681, 8.34], [3.17, 9.232, 7.091], [5.41, 7.195, 6.332], [3.714, 3.987, 9.679], [7.04, 5.757, 9.83], [2.219, 0.167, 11.492], [5.585, 6.609, 7.847], [2.811, 0.039, 6.197], [3.194, 1.024, 10.525], [9.612, 7.793, 6.612], [8.996, 4.578, 7.488], [4.389, 8.449, 6.4], [5.712, 3.369, 7.7], [6.817, 8.848, 12.815], [4.226, 0.07, 23.434], [9.09, 7.74, 16.854], [5.698, 0.071, 22.049], [5.718, 8.903, 18.265], [2.933, 8.828, 23.806], [8.218, 7.07, 21.855], [6.974, 1.724, 14.082], [9.614, 9.562, 19.73], [1.426, 0.786, 16.456], [8.222, 3.57, 21.856], [1.332, 7.147, 18.172], [4.226, 3.571, 23.437], [6.81, 5.324, 22.341], [1.736, 8.813, 20.204], [9.578, 3.195, 17.106], [5.693, 7.072, 22.047], [0.127, 1.82, 23.857], [0.126, 8.822, 23.86], [8.021, 0.181, 19.634], [8.329, 4.632, 17.955], [8.315, 3.503, 19.751], [6.199, 1.897, 16.73], [3.894, 3.066, 18.058], [2.973, 0.072, 21.848], [5.374, 8.82, 23.862], [1.802, 5.278, 20.222], [9.478, 3.57, 23.437], [4.359, 5.783, 19.304], [1.56, 5.325, 22.335], [1.089, 0.386, 14.59], [8.564, 6.544, 14.083], [4.27, 7.648, 14.17], [1.563, 1.823, 22.334], [0.442, 7.074, 22.044], [10.108, 5.165, 16.053], [6.813, 1.821, 22.342], [7.11, 1.909, 20.281], [2.054, 1.689, 20.053], [0.435, 8.904, 18.55], [7.93, 6.017, 16.414], [5.698, 3.572, 22.05], [6.916, 5.008, 20.127], [1.562, 8.823, 22.332], [0.447, 0.073, 22.043], [0.124, 5.322, 23.86], [5.371, 5.322, 23.863], [0.979, 5.541, 13.064], [1.765, 3.52, 19.174], [9.476, 7.072, 23.437], [8.224, 0.065, 21.856], [10.299, 3.701, 19.279], [0.963, 2.466, 17.352], [1.947, 10.173, 18.091], [3.079, 10.418, 19.774], [2.971, 3.573, 21.853], [9.481, 0.069, 23.436], [8.184, 5.324, 23.81], [8.187, 1.823, 23.812], [1.357, 6.146, 16.389], [2.931, 5.327, 23.806], [8.084, 4.723, 11.933], [4.548, 8.978, 16.558], [6.811, 8.822, 22.34], [2.966, 7.081, 21.851], [0.445, 3.574, 22.044], [2.934, 1.824, 23.805], [4.223, 7.073, 23.435], [5.374, 1.821, 23.863], [2.823, 6.937, 19.74], [7.782, 4.085, 15.351], [8.184, 8.821, 23.813], [4.025, 4.555, 16.598], [10.181, 10.002, 16.96], [5.935, 4.896, 17.215], [4.579, 1.601, 17.341], [2.126, 4.749, 17.541], [2.652, 7.444, 12.868], [8.246, 9.713, 15.118], [1.446, 1.348, 12.213], [9.512, 0.86, 13.172], [6.004, 5.662, 18.811], [6.436, 2.909, 15.282], [6.96, 7.311, 13.71], [2.01, 4.17, 13.538], [8.705, 1.922, 18.416], [3.35, 1.173, 16.196], [3.716, 6.547, 16.672], [7.563, 9.837, 17.655], [4.115, 8.556, 19.423], [9.327, 1.832, 15.662], [2.1, 7.858, 15.37], [9.394, 4.569, 13.475], [6.688, 9.27, 20.046], [4.757, 0.428, 18.641], [6.512, 7.081, 15.383], [8.424, 0.849, 14.516]]}, "run_times": ["melt and quench of 2 cells with the learned potential PET-MAD, 64 runs (168 atoms): 2,099 to 6,248 s each on 4 vCPUs (AMD EPYC, Intel Xeon).", "r²SCAN relaxation, 127 runs (168 atoms): 336 to 10,335 s each on 16 vCPUs (AMD EPYC, Intel Xeon).", "HSE06 single point, 4 runs (168 atoms): 605 to 1,280 s each on 16 vCPUs (AMD EPYC, Intel Xeon)."]}